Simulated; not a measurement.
{"formula": "MgTi4(PO4)6", "space_group": "R-3", "property": "elastic stiffness", "method": {"name": "r²SCAN, from the stresses under strains of about 1% with the atoms relaxed, at 0 K", "program": "dft", "known_error": "In our tests of r²SCAN on semiconductors and insulators without moments, the bulk modulus was typically 6% from the measured one (167 crystals), and the shear modulus 4%, mostly too high (57)."}, "notes": ["The constants are the independent ones, in Voigt's notation, with x along a and y in the plane of a and b.", "The first three moduli are a polycrystal's, as Hill's means of Reuss's and Voigt's bounds, and they give the sound speeds and the Debye temperature. The hydrostatic bulk modulus is a single crystal's, in the limit of zero pressure. The minimum conductivity is Cahill's estimate of what vibrations alone would carry in the same solid fully disordered, at high temperature, and isn't the crystal's.", "An elastically stable crystal can still have unstable vibrations.", "The remaining notes are on the crystal's structure and ground state.", "In a wide-gap oxide of Ti, V, Nb, Ta, Mo or W, the gap in r²SCAN is typically 0 to 15% below the measured edge of absorption, by our tests."], "values": {"bulk_modulus_GPa": 113, "shear_modulus_GPa": 61.0, "young_modulus_GPa": 155, "poisson_ratio": 0.27, "elastically_stable": true, "elastic_constants_GPa": {"C11": 244, "C12": 102, "C13": 60.4, "C33": 139, "C44": 53.1, "C14": -5.2, "C15": -2.3}, "density_g_per_cm3": 2.99, "hydrostatic_bulk_modulus_GPa": 107, "bulk_modulus_bounds_GPa": [107, 119], "shear_modulus_bounds_GPa": [59.6, 62.4], "universal_anisotropy_index": 0.35, "bulk_over_shear_modulus": 1.85, "young_moduli_along_x_y_z_GPa": [190, 190, 118], "linear_compressibilities_along_x_y_z_per_TPa": [1.93, 1.93, 5.5], "longitudinal_sound_speed_km_per_s": 8.06, "transverse_sound_speed_km_per_s": 4.52, "mean_sound_speed_km_per_s": 5.03, "debye_temperature_K": 645, "minimum_lattice_thermal_conductivity_W_per_m_K": 1.8}, "structure": {"cell": {"a": 8.577, "c": 20.561}, "sites": [["Mg", "3a", 0, 0, 0], ["Ti", "6c", 0, 0, 0.146], ["Ti", "6c", 0, 0, 0.3687], ["P", "18f", 0.008, 0.2925, 0.7461], ["O", "18f", 0.0124, 0.1922, 0.8081], ["O", "18f", 0.0091, 0.1904, 0.6865], ["O", "18f", 0.0218, 0.1964, 0.4191], ["O", "18f", 0.0276, 0.8433, 0.9241]], "relaxed_in": "r²SCAN", "starting_structure": "a calculated one from the Materials Project"}, "ground_state": {"method": "r²SCAN", "program": "dft", "energy_above_hull_meV_per_atom": 0, "magnetic_order": "none"}, "run_times": {"this_property": ["r²SCAN relaxation in a fixed cell for the elastic constants, 5 runs (35 atoms, 50 k-points): from 13 s (4 steps) to 91 s (6 steps) on 16 vCPUs, summing to 4.5 min."]}}